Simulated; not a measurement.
{"formula": "Y2InAl2", "space_group": "P4/mbm", "property": "optical response and colour of a metal", "method": {"name": "r²SCAN", "program": "dft", "known_error": "In our tests on 21 metals, its reflectance near 633 nm missed the measured one by 4 percentage points in the median, but by 19 to 28 in copper, TiN and AuAl₂, and in an earlier test by 38 in VN."}, "notes": ["The spectrum is that of independent particles, without local fields or spin–orbit coupling. The free electrons' damping isn't calculated, but taken as 0.1 eV. The transitions between bands are smeared by 0.1 eV, and their lifetimes, which would smooth peaks and dips, are left out.", "A reflectance is a flat surface's at normal incidence, and the colour is that of its mirror reflection in daylight. They and ε are means over polarisations. The film is free-standing and has that mean ε, and the sunlight is AM1.5G. The sphere is far smaller than the wavelength, and a value for a range is a mean over photon energy. The dip is the lowest clear local minimum from 390 to 750 nm, and its place is only rough.", "The lowest plasmon is taken as the first energy at which ε₁ rises through zero with an ε₂ under 2, or under 5 if that zero is sharp. The strongest peak of energy loss can lie far higher. Over 8 eV ε₁ often grazes zero, so the plasmon can be many eV wide, and another zero could have counted. Its energy hasn't been tested against measurement."], "caution": "The crystal's structure or ground state is in some doubt; see the notes after the results.", "values": {"unscreened_plasma_energy_of_free_electrons_eV": 3.35, "polarisation_of_plasmon_and_onset": "none, as they are those of the mean ε", "lowest_plasmon_eV": 13.22, "interband_onset_eV": null, "reflectance_percent": {"450 nm": 49, "550 nm": 53, "633 nm": 53, "650 nm": 53}, "permittivity_at_633_nm": {"ε1": 0.76, "ε2": 22}, "dip_in_reflectance": {"wavelength_nm": 440, "reflectance_percent": 48}, "interband_ε2": {"0.5 eV": 31, "0.75 eV": 34, "1 eV": 37, "1.25 eV": 33, "1.5 eV": 23, "2 eV": 22, "3 eV": 14, "5 eV": 7.5}, "colour_CIELAB": {"L*": 78, "a*": -2, "b*": 3, "C*": 3}, "sunlight_absorbed_by_an_opaque_piece_percent": 44, "daylight_through_a_10_nm_film_percent": 22, "width_of_hyperbolic_range_eV": 0.0, "absorption_of_a_small_sphere_in_water_um2_per_um3": {"400 to 700 nm": 14, "700 to 1350 nm": 5.4}, "mean_interband_ε2_from_800_to_2500_nm": 32}, "structure": {"cell": {"a": 7.199, "c": 4.581}, "sites": [["Y", "4g", 0.1701, 0.6701, 0], ["In", "2b", 0, 0, 0.5], ["Al", "4h", 0.3723, 0.8723, 0.5]], "relaxed_in": "r²SCAN", "starting_structure": "a calculated one from the Alexandria database"}, "ground_state": {"method": "r²SCAN", "program": "dft", "energy_above_hull_meV_per_atom": 40, "magnetic_order": "none"}, "notes_on_the_results": {"notes": ["The free electrons' plasma energy is 3.35 eV (3.4 across c and 3.3 along c). The mean ε₁ first rises through zero at 0.58 eV, but with an ε₂ of 36 that is too damped to count as a plasmon. The lowest zero that is sharp, or has little loss, is the plasmon at 13.22 eV.", "Up to 8 eV, the mean ε₂ of the transitions between bands has a local peak of 37 at 1.0 eV. It is already over 1 at 0.3 eV, the lowest energy that is looked at, so no onset is given. A clear window, in which it stays under 1 just above the plasmon, is looked for only where the plasmon lies under 5 eV.", "At 633 nm, by axis, ε is −0.22 + 27i across c and 2.7 + 12i along c. Depending on the polarisation, it reflects 59% across c and 41% along c, a contrast of 17 points by the unrounded values.", "The absorption of a small sphere of it in water has no strong, clear peak between 0.5 and 5 eV, but rises to 77 μm² per μm³ by 5 eV. The sphere's plasmon needs ε₁ near −3.5 and a small ε₂.", "From 1.95 eV to 3.90 eV, ε₁ is negative for one polarisation and positive for another, and that is the widest of several such stretches. But to count as hyperbolic it has to be larger in size than ε₂ in both, and no such range is 0.05 eV wide. Within that stretch it comes nearest at 3.23 eV, where ε is −6.4 + 13i across c and 5.9 + 12i along c.", "The remaining notes are on the crystal's structure and ground state.", "Another structure of this formula, one from Alexandria in space group Cmmm, lies 12 meV per atom below the crystal."]}, "run_times": {"this_property": ["r²SCAN single point with independent-particle optics (10 atoms, 250 k-points, 130 bands, k·p interpolation between the k-points): 82 s on 4 vCPUs (AMD EPYC)."]}}